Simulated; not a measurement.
{"formula": "Sr2Pd3ZnGa4", "space_group": "P-4m2", "property": "relaxed structure and formation energy", "method": {"name": "r²SCAN", "program": "dft", "known_error": "On alloys and other crystals with few anions or none in our tests, it missed measured formation enthalpies by 0.05 eV per atom and volumes by 1.5% on average. Its competing phases and elements may have used any of our builds. Put on one zero, their energies agreed within 0.13 meV per atom in nine of ten, but about one magnetic run in fifty ended in another state."}, "notes": ["A learned potential took the relaxation's first steps, and DFT finished it. No distortion of lower symmetry was looked for, except any that an order of spins or orbitals brings, so the crystal may be unstable against one.", "The hull is built from a list of measured and predicted phases of these elements, in the same method. Most of those were relaxed by a learned potential and then loosely by DFT, which in a few left the potential's cell as it was.", "In our tests the cohesive energies of 22 transition metals missed by 0.4 eV per atom on average, and a compound carries its elements' errors in proportion.", "The states at the Fermi level are averaged over about 0.1 eV.", "A label such as Pd1 counts that element's sites, in the structure's order.", "Our list of phases has no other structure of this formula, so none was compared."], "values": {"formation_energy_eV_per_atom": -0.655, "energy_above_hull_meV_per_atom": 30, "cohesive_energy_eV_per_atom": 3.53, "band_gap_eV": 0.0, "states_at_fermi_level_per_eV_per_atom": 0.45, "unenhanced_sommerfeld_coefficient_mJ_per_K2_per_mol_of_atoms": 1.07, "density_g_per_cm3": 6.95, "volume_Å3_per_atom": 20.04, "magnetic_order": "none", "dimensions_of_bonding": 3, "is_polar": false, "nearest_neighbours_Å": {"Pd–Ga": 2.55, "Zn–Ga": 2.56, "Sr–Ga": 3.36}, "neighbours": {"Sr": "8 Ga (4 at 3.36 and 4 at 3.41 Å), 6 Pd (2 at 3.37 and 4 at 3.38 Å) and 2 Zn at 3.37 Å", "Pd1": "4 Ga at 2.56 Å, 4 Zn at 3.12 Å and 4 Sr at 3.37 Å [distorted cuboctahedron]", "Pd2": "5 Ga (1 at 2.55 and 4 at 2.56 Å) and 4 Sr at 3.38 Å", "Zn": "4 Ga at 2.56 Å, 4 Pd at 3.12 Å and 4 Sr at 3.37 Å [distorted cuboctahedron]", "Ga1 and Ga2": "4 Pd at 2.56 Å, 4 Ga at 3.12 Å and 4 Sr at 3.41 Å", "Ga3": "3 Pd (1 at 2.55 and 2 at 2.56 Å), 2 Zn at 2.56 Å and 4 Sr at 3.36 Å"}, "lowest_mixture_of_other_formulas": [{"formula": "SrGa2", "space_group": "P6/mmm", "share_of_atoms": 0.4, "formation_energy_eV_per_atom": -0.602, "structure_is_from": "the Materials Project"}, {"formula": "SrPd3Ga2", "space_group": "P6/mmm", "share_of_atoms": 0.4, "formation_energy_eV_per_atom": -0.812, "structure_is_from": "OQMD"}, {"formula": "PdZn", "space_group": "P4/mmm", "share_of_atoms": 0.2, "formation_energy_eV_per_atom": -0.596, "structure_is_from": "the Materials Project"}], "energy_above_that_mixture_meV_per_atom": 30}, "structure": {"cell": {"a": 4.41, "c": 10.302}, "sites": [["Sr", "2g", 0, 0.5, 0.2478], ["Pd", "1a", 0, 0, 0], ["Pd", "2g", 0, 0.5, 0.6268], ["Zn", "1b", 0.5, 0.5, 0], ["Ga", "1c", 0.5, 0.5, 0.5], ["Ga", "1d", 0, 0, 0.5], ["Ga", "2g", 0, 0.5, 0.8746]], "relaxed_in": "r²SCAN", "before_relaxation": {"source": "a calculated one from the Alexandria database", "space_group": "P-4m2", "cell": {"a": 4.479, "c": 10.275}, "sites": [["Sr", "2g", 0, 0.5, 0.2476], ["Pd", "1a", 0, 0, 0], ["Pd", "2g", 0, 0.5, 0.6253], ["Zn", "1b", 0.5, 0.5, 0], ["Ga", "1c", 0.5, 0.5, 0.5], ["Ga", "1d", 0, 0, 0.5], ["Ga", "2g", 0, 0.5, 0.8739]]}}, "notes_on_the_results": {"notes": ["The formation energy is relative to fcc Sr (ferromagnetic in r²SCAN, unlike the real metal; the moments lower that metal by about 8 meV per Sr atom), fcc Pd (ferromagnetic in r²SCAN, unlike the real metal; the moments lower that metal by about 10 meV per Pd atom), hcp Zn and α-Ga.", "No lower state came from starting with parallel or opposed spins."]}, "run_times": {"relaxation_and_ground_state": ["The learned potential PET-MAD, first guess at the structure, which DFT may not use (10 atoms): 14 s on 4 vCPUs (AMD EPYC).", "r²SCAN single point, 9 runs (10 atoms): from 12 s (196 k-points, light settings) to 29 s (432 k-points) on 4 vCPUs, summing to 3.1 min.", "r²SCAN single point, 3 runs (20 atoms, spin-polarised, light settings): from 13 s (98 k-points) to 24 s (96 k-points) on 16 vCPUs (AMD EPYC), summing to 50 s.", "r²SCAN relaxation (10 atoms, 196 k-points, 4 steps): 11 s on 16 vCPUs (AMD EPYC).", "r²SCAN single point with band energies (10 atoms, 256 k-points, bands at 115 k-points): 15 s on 16 vCPUs (AMD EPYC).", "Together these used 33 vCPU-minutes."]}}